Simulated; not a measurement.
{"what": "the Si 2p XPS line, atom by atom", "series": ["the Si 2p line in this stack, by the atom's bonds and depth, with typical atoms of the commonest and the most unlike bondings", "the Si 2p line of Si in each bonding at an interface, from that of the 4H-SiC there, by the stack"], "stack": "Al₂O₃ on 4H-SiC(0001)", "model": "The clean cell has 285 atoms and is 11.1 × 11.1 Å in the plane. It repeats 12 Å of 4H-SiC and 12 Å of amorphous Al₂O₃, with no vacuum. The cell is a periodic stack of 12 Å of 4H-SiC(0001), at its own r²SCAN lattice in the plane, and 12 Å of amorphous Al₂O₃, of about 3.1 g/cm³. The channel's two faces have 13 Si–O, 7 C–Al, 6 C–O, 2 C–H and 2 Si–H bonds. The film has just enough oxygen to close every shell. The learned potentials NEP89 and PET-MAD melted the film and cooled it over about 90 ps, with restraints that kept the faces' chosen bonds, the layers and a small dipole, and kept it from crystallising. It was chosen from several such quenches for a clean gap and a weak field in the channel, in r²SCAN. r²SCAN made and undid 12 defects in it, to let it settle, and relaxed its atoms and its period. A real interface has many local structures, and this is only one model. The disorder of so small a cell leaves a built-in field of about 0.9 V/nm in the film, in HSE06, which shifts its levels with depth.", "method": "XPS binding energies by ΔSCF in VASP 6.6.1, with plane waves to 420 eV and PAW potentials, in the screened hybrid HSE06, the meta-GGA r²SCAN and the GGA PBEsol, each self-consistent. A binding energy is the total energy with one core electron taken from one atom, less the ground state's, with the atoms held. The valence electrons relax about the hole. The hole is spherical and has no spin, and the other core electrons are frozen, so there are no multiplets, spin–orbit splittings, satellites or widths. The structures were relaxed beforehand in our DFT code's HSE06. The runs have the one k-point (¼, ¼, ¼). The electron leaves the cell, and the hole's periodic images are removed by this study's own solution of Komsa and Pasquarello's model, with the layers' calculated optical permittivities. That leaves a lone hole at its nearest interface, with the thick layer on each side going on for ever, and with any layer of under 8.5 Å between them as it is. No layer has free carriers. The PAW files are Al_GW, C, H, O and Si_GW. VASP's warning from BRMIX comes once, as a charged cell's run starts from neutral atoms' densities, and is harmless there. Where mixing didn't settle, a run went on by direct minimisation, and any error from FEXCP is that first try's.", "known_errors": "Against measurements, this study's HSE06 values (r²SCAN's at metals) were off on average by 0.32 eV (28.4%) in 55 shifts of atoms at interfaces or defects (with the right sign in 50 of the 51 of 0.3 eV or more), 0.33 eV (12.1%) in 16 shifts between layers (with the right sign in 16 of the 16 of 0.3 eV or more) and 0.42 eV (42% of a typical shift of 1 eV) in 38 lines counted from another element's or from a metal's Fermi level. Our marks are 25% with nine right signs in ten for each of the first two groups, and 0.5 eV for the third. By those, the first misses. Without GeO₂'s values, whose miss led us to change Ge's PAW file, the first group was 0.29 eV (26.6%) off, and the first misses. 49 more measured values have no calculated one. A measured peak's assignment to a bonding is itself often inferred, and some were measured on another shell, as Ga's and Ge's 3d. Of the shifts in the first two groups, Si's 36 were 0.20 eV (10.8%) off. As a test of the frozen core, HSE06's shifts between gas molecules were set against all-electron ΔSCF in PySCF: Si 2p was, on average over 5 shifts, 0.26 eV (12%) too large. In r²SCAN, a cell of twice the area moved six shifts in three clean stacks by up to 0.04 eV (4% of a shift of 1 eV), and a 4 × 4 mesh of k-points by up to 0.01. A shift between two layers includes this model's interface dipole. Its error can only be judged from the band offsets, which have the functional's own error too. In our DFT code's HSE06 its barrier for holes from 4H-SiC into amorphous Al₂O₃, at its (0001) face, is 0.25 eV (14%) under one laboratory's measurement.", "conventions": "A shift is positive where the binding energy is higher, and counts from a layer's mean line in the clean stack: Si 2p from that of the 4H-SiC. A mean line is that of the layer's regular inner atoms, with their mean initial state and the mean screening of up to three of them. A shift's initial-state part is that of the core's Kohn–Sham level in the ground state, and its final-state part is the rest, which comes from how the hole is screened. Each binding energy is calculated as a difference from the same line in a gas, and put on an absolute scale by the measured Si 2p at 107.3 eV in SiH₄ (as given in Ozaki, arXiv:1607.05544, 2016). A shift uses no measured value. The valence edge of 4H-SiC is its bulk's, at the layer's middle in the clean stack, in each functional's own bands, and a crystal's includes spin–orbit coupling. Its distance from this cell's last filled level is our DFT code's, with r²SCAN's for PBEsol. A measurement from the Fermi level is higher by that level's height over the edge. An IAO charge is an atom's charge in our DFT code's intrinsic atomic orbitals, in HSE06, without the hole. Atoms keep their numbers in the clean stack. A depth counts from the plane that divides two layers, which an interface's own atoms can lie on either side of. Interface 1 is the Si face, (0001), of 4H-SiC under Al₂O₃. Interface 2 is the C face, (000-1), of 4H-SiC under Al₂O₃.", "mean_lines": [{"line": "Si 2p", "layer": "4H-SiC", "inner_atoms": 45, "of_which_a_hole_counts_in_the_mean": 1, "shift_eV": "the zero", "Si 2p binding energy from the valence edge of 4H-SiC, eV": {"HSE06": 99.23, "r²SCAN": 99.61, "PBEsol": 99.81}, "standard_deviation_of_their_initial_state_shifts_in_PBEsol_eV": 0.06, "slope_of_the_layer's_initial_state_shifts_along_z_in_PBEsol_eV_per_nm": -0.2, "part of the line that is screening by the other layers, in the continuum model, eV": 0.04}], "atoms_with_a_hole": [{"atom": "Si78", "place": "5.8 Å into the 4H-SiC from interface 1", "bonds_angstrom": {"C62": 1.881, "C64": 1.884, "C93": 1.884, "C65": 1.889}, "iao_charge": 1.07, "Si 2p shift, eV": {"HSE06": 0.0, "r²SCAN": 0.0, "PBEsol": 0.0}, "parts_of_PBEsol's_shift_eV": {"initial_state": 0.0, "final_state": 0.0}}, {"atom": "Si136", "place": "0.9 Å into the 4H-SiC from interface 1", "bonds_angstrom": {"H151": 1.476, "C121": 1.877, "C133": 1.879, "C122": 1.881}, "iao_charge": 0.94, "Si 2p shift, eV": {"HSE06": -0.16, "r²SCAN": -0.14, "PBEsol": -0.18}, "parts_of_PBEsol's_shift_eV": {"initial_state": -0.35, "final_state": 0.17}}, {"atom": "Si149", "place": "0.8 Å into the 4H-SiC from interface 1", "bonds_angstrom": {"O164": 1.666, "C135": 1.881, "C134": 1.881, "C124": 1.882}, "iao_charge": 1.28, "Si 2p shift, eV": {"HSE06": 0.34, "r²SCAN": 0.37, "PBEsol": 0.31}, "parts_of_PBEsol's_shift_eV": {"initial_state": 0.03, "final_state": 0.28}}, {"atom": "Si24", "place": "1.5 Å into the 4H-SiC from interface 2", "bonds_angstrom": {"C12": 1.862, "C7": 1.872, "C39": 1.873, "C8": 1.946}, "iao_charge": 1.03, "Si 2p shift, eV": {"HSE06": -0.09, "r²SCAN": -0.12, "PBEsol": -0.1}, "parts_of_PBEsol's_shift_eV": {"initial_state": -0.15, "final_state": 0.05}}], "agreement_of_the_functionals_on_those_shifts": {"margin": 0.1, "all methods": {"on_each_atom's_sign": {"agree": 2, "disagree": 0, "too_close_to_tell": 2}, "on_each_pair's_order": {"agree": 4, "disagree": 0, "too_close_to_tell": 2}}, "r²SCAN against HSE06": {"on_each_atom's_sign": {"agree": 2, "disagree": 0, "too_close_to_tell": 2}, "on_each_pair's_order": {"agree": 4, "disagree": 0, "too_close_to_tell": 2}, "mean_difference": 0.005, "mean_absolute_difference_as_percent_of_the_mean_size": 13.6, "mean_absolute_difference_in_changes_between_atoms_as_percent_of_their_mean_size": 12.6}, "PBEsol against HSE06": {"on_each_atom's_sign": {"agree": 2, "disagree": 0, "too_close_to_tell": 2}, "on_each_pair's_order": {"agree": 4, "disagree": 0, "too_close_to_tell": 2}, "mean_difference": -0.015, "mean_absolute_difference_as_percent_of_the_mean_size": 10.2, "mean_absolute_difference_in_changes_between_atoms_as_percent_of_their_mean_size": 6.3}}, "PBEsol's initial-state shifts of all the Si atoms, with no hole": [{"layer": "4H-SiC", "bonded_to": "four C", "atoms": 60, "mean_eV": -0.03, "range_eV": [-0.37, 0.18]}, {"layer": "4H-SiC", "bonded_to": "three C and one H", "atoms": 2, "mean_eV": -0.34, "range_eV": [-0.35, -0.34]}, {"layer": "4H-SiC", "bonded_to": "three C and one O", "atoms": 13, "mean_eV": 0.02, "range_eV": [-0.4, 0.32]}], "median minutes for one hole on 32 CPUs, with each functional starting from the last one's orbitals": {"PBEsol": 2.4, "r²SCAN": 3.4, "HSE06": 17.1}, "run_times": ["single points of the ground state in VASP, in PBEsol, then r²SCAN, then HSE06 (285 atoms): 1,320 s on 32 vCPUs (AMD EPYC).", "single points with a core hole in VASP, in PBEsol, then r²SCAN, then HSE06, 4 runs (285 atoms): 1,211 to 1,615 s each on 32 vCPUs (AMD EPYC, Intel Xeon)."]}